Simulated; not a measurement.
{"formula": "TiCrAs", "space_group": "Pnma", "property": "magnetic ground state among collinear orders", "method": {"name": "r²SCAN", "program": "dft", "known_error": "On metals of V to Ni other than oxides and halides in our tests, it told rightly whether a magnet has a net moment or is an antiferromagnet in 82 of 96, made strong magnets' net moments 14% too large on average, and gave moments to 13 of 22 that have no magnetic order. Its competing phases and elements may have used any of our builds. Put on one zero, their energies agreed within 0.13 meV per atom in nine of ten, but about one magnetic run in fifty ended in another state."}, "notes": ["The moments are spins alone, and a site's is that within a sphere whose radius is about 0.4 of its atom's shortest bond.", "r²SCAN puts the magnetic metals Cr, Fe and Co too low in energy beside many of their compounds, so one that has been made can seem unstable, most of all where that element is among its competing phases.", "Plain r²SCAN's moments in the antiferromagnetic metals that we tested were about right where the measured ones are large, but 1 to 2 μB too high where those are about 2 μB or less. Plain r²SCAN also gives moments, small or large, to many metals that have no magnetic order.", "r²SCAN's large moments on Cr made several metals' volumes over 5% too large in our tests."], "caution": "Some of these results are doubtful; see the notes after them.", "structure": {"cell": {"a": 6.323, "b": 3.71, "c": 7.647}, "sites": [["Ti", "4c", 0.0375, 0.25, 0.1742], ["Cr", "4c", 0.1346, 0.25, 0.5548], ["As", "4c", 0.251, 0.25, 0.8628]], "relaxed_in": "r²SCAN", "starting_structure": "a calculated one from the Open Quantum Materials Database"}, "values": {"magnetic_order": "antiferromagnetic", "kind_of_order_is_decided_in_this_method": true, "net_moment_μB_per_formula_unit": 0.0, "site_moments_μB": {"Ti": [0.37, -0.37], "Cr": [2.64, -2.64]}, "list_of_orders": [{"order": "the ground state's order (spins opposed in all of the Cr–Cr pairs at 2.65 Å and none at 4.35 Å)", "energy_meV_per_magnetic_atom": -294}, {"order": "spins opposed in all of the Cr–Cr pairs at 2.65 Å and half at 4.35 Å", "energy_meV_per_magnetic_atom": -196}, {"order": "spins opposed in all of the Cr–Cr pairs at 2.65 Å and all at 4.35 Å", "energy_meV_per_magnetic_atom": -145}, {"order": "spins opposed in none of the Cr–Cr pairs at 2.65 Å and half at 4.35 Å", "energy_meV_per_magnetic_atom": -39}, {"order": "parallel spins", "energy_meV_per_magnetic_atom": 0}]}, "ground_state": {"method": "r²SCAN", "program": "dft", "energy_above_hull_meV_per_atom": 48}, "notes_on_the_results": {"notes": ["By their coarse meshes of k-points, the list's energies can be several meV off.", "Spins are opposed in all of the Cr–Cr pairs at 2.65 Å and in none at 3.71 Å. The spins form alternating (010) layers, 1.9 Å apart.", "This is the lowest state found from 26 collinear starts. The list's distances and energies, per Cr, are from rougher runs with fewer k-points, on one structure close to the final one. With the two compared states relaxed and with the full k-points, this state lies 227 meV per Cr below parallel spins. The list leaves out further states, from +15.4 up."]}}